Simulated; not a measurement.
{"step": "Al(C2H5)3I* → Al(C2H5)3* + I*", "face": "γ-TiAl(110)", "about": "Part of a network of reactions for the thermal atomic layer deposition of TiAl on itself. The slab was cut from the crystal at rev-vdW-DF2's lattice (a = 2.808, c = 4.064 Å), and is 8.4 Å thick, with its lowest 57% of atoms held and Al outermost. Its indices are those of the usual four-atom cell, whose a is √2 times that one. In rev-vdW-DF2 it had the lowest surface energy, by only 1 to 3%, of 8 endings of 5 low-index faces that aren't polar, each in its smallest cell, at chemical potentials midway between those of the film's equilibria with its two neighbouring solids. In rev-vdW-DF2's tests of this slab with Cl, CO and an adatom, a finer k-mesh than the energies' moved an energy of adsorption by up to 0.02 eV (1.3%), a wider cell (where the site was the same) by 0.02 eV (1.4%), and more held layers by 0.09 eV (6.0%), where the percentages are of those energies' mean size. The film is taken to be this form of the crystal, though it may grow in another, or be amorphous. The clean slab has no moment in rev-vdW-DF2, but r²SCAN+rVV10 has a magnetic state that is 5 meV an atom lower, which isn't used.", "method": "Plane-wave PAW DFT in our DFT code. rev-vdW-DF2 made the structures and vibrations, from starts that learned potentials proposed, and r²SCAN+rVV10, optB88-vdW and RPBE are single points on those structures. optB88-vdW is close kin to rev-vdW-DF2, so their agreement shows little, and RPBE has no dispersion, so it binds large fragments too weakly. A star marks what is adsorbed. Each fragment is alone in its cell on a clean face, where a film that grows is crowded and rough. Energies are electronic, with no zero-point energy unless they say so. The slab is Al48Ti36, with its lowest 48 atoms held, in a cell of 1.37 nm² by 30 Å, with a dipole correction. Its k-mesh is 2×2 shifted for structures and 3×3 for energies, which are extrapolated from a Gaussian smearing of 0.2 eV. Each energy had a search for lower electronic states. rev-vdW-DF2's also tested for a magnet, and the other methods have spin only where it found one. Wavenumbers are with the slab held still, so by the reduced mass the stretch of a bond to one of its atoms is too low, by up to about half where that atom is much the lighter. Reactants and products are each at their lowest found, and apart, from runs that aren't among those timed here. For a metal complex that any cycle doses, a whole silane, H2, O2, O3 and N2O, that is only among the forms in which it lands from the gas. Atoms count as bonded within 1.22 times the sum of their covalent radii plus 0.1 Å, and hollows of different stacking aren't told apart.", "search": "The learned potential PET-MAD began 18 scans and 40 guesses with the bonds half made, and refined the lowest, which it also tried at 24 other places. Another learned potential climbed from 32 copies of the lowest tops. DFT tried 3 of the lowest paths, and a lower one may exist. Moves between sites and conformers are taken to be faster than the step. One calculator jumped between all these structures, which is the likely cause of any warning on its trajectory's energy.", "known_errors": ["Against 15 barriers of small molecules on Ru, Rh, Ir and NiAl, derived from measurements (three are those of functionals that match molecular beams, one of them RPBE), the mean absolute error was 0.41 eV (46% of the mean size) in rev-vdW-DF2, 0.50 (55%) in r²SCAN+rVV10, 0.35 (39%) in optB88-vdW and 0.16 (18%) in RPBE. On average rev-vdW-DF2 put the 7 from the gas 0.56 eV (77%) too low, the 5 splittings on the surface 0.29 eV (31%) too low and the 3 recombinations 0.28 eV (22%) too high. In rev-vdW-DF2, 29 differences between them of over 0.2 eV (0.87 on average) were 58% off, and 86% had the right sign. So rev-vdW-DF2 missed our pass mark (0.2 eV and 25%, with differences under 50% off and 85% right in sign). RPBE met it. Trends between faces are barely tested. No measured case had a halogen, a precursor or a large ligand, or was on Mo or a silicide.", "In all 26 whole reactions that were checked against tabulated enthalpies (of metal halides, carbonyls and RuO₄), all four methods put the way from the gaseous precursor to the film too far uphill, by a mean 1.6 to 1.9 eV a molecule (47% to 57% of the mean size). Their spread doesn't show this error, and how it's shared among the steps is unknown.", "A random 162 steps were searched again on PET-MAD alone, about three times as hard and from another seed. In rev-vdW-DF2 its top was over 0.1 eV lower (about 14% of a typical barrier) in 24, and that much higher in 11. Only 10 of the lower ones were converged saddles that lead to the products, and those were at most 0.5 eV lower.", "As a test of the program alone, VASP made r²SCAN+rVV10 single points on the same structures for 1099 steps of smaller fragments without spin. Its barriers differed from our DFT code's by a mean 0.004 eV (0.6% of their mean size), and by at most 0.03."], "outcome": "On the lowest proposed path DFT couldn't converge this step's saddle, so the barrier is only an estimate, which may be too high or too low. The top is no stationary point: DFT relaxed it with its reacting coordinates held where PET-MAD's path was highest, and with springs on any other bond within the adsorbate that was about to part. ", "reaction_energy_eV": {"rev-vdW-DF2": -0.2, "r²SCAN+rVV10": -0.32, "optB88-vdW": -0.06, "RPBE": 0.13, "range": "0.45 eV, 254% of their mean size (0.26 eV without RPBE)", "signs": "differ, but only by RPBE's"}, "in_rev-vdW-DF2": {"apart": {"Al(C2H5)3I*": "C to 1 Al; I to 1 Al", "Al(C2H5)3*": "Al to 2 Al and 1 Ti; C to 1 Al (×2)", "I*": "I to 2 Al"}, "at_the_top": {"bonds_to_the_slab_Å": {"I23–Al(s)": [2.77, 2.81]}, "own_bonds_Å": {"Al1–C2": 1.98, "C2–C5": 1.54, "Al1–C9": 1.99, "C9–C12": 1.53, "Al1–C16": 2.01, "C16–C19": 1.54}, "bader_charge_e": -0.85, "bader_charges_e": {"Al1": 2.15, "C2": -0.66, "C5": 0.03, "C9": -0.67, "C12": 0.02, "C16": -0.66, "C19": 0.02, "I23": -0.7}, "work_function_eV": {"clean": 4.29, "with_it": 4.39}, "largest_move_of_a_slab_atom_Å": 0.09, "wavenumbers_cm-1": "21 26 29 40 46 56 57 64 69 88 89 99 106 135 154 174 199 203 243 260 313 464 534 580 598 621 668 885 892 900 909 931 936 948 985 990 1118 1165 1175 1205 1210 1214 1351 1354 1356 1380 1390 1397 1435 1437 1442 1445 1450 1453 2874 2878 2884 2893 2900 2915 2927 2928 2939 2947 2958 2965 2967 2972 2988", "structure_Å": "Al1 0.00 0.00 3.27; C2 1.59 0.77 4.17; H3 1.64 0.19 5.12; H4 1.40 1.81 4.49; C5 2.93 0.67 3.45; H6 3.14 -0.36 3.11; H7 3.78 0.98 4.08; H8 2.94 1.30 2.54; C9 -1.83 0.77 3.40; H10 -1.86 1.44 4.28; H11 -1.99 1.43 2.53; C12 -2.95 -0.27 3.48; H13 -2.91 -0.98 2.63; H14 -3.96 0.18 3.48; H15 -2.88 -0.89 4.39; C16 0.15 -1.99 2.97; H17 -0.66 -2.34 2.31; H18 1.11 -2.23 2.48; C19 0.06 -2.69 4.34; H20 0.11 -3.79 4.24; H21 -0.88 -2.46 4.86; H22 0.89 -2.39 5.00; I23 0.36 3.88 2.45; Al(s) 0.47 2.39 0.07; Al(s) 0.46 5.30 0.07"}}, "notes": ["Past the top further bonds part, to give Al(C2H5)* + 2 C2H5* + I*, so the path doesn't end at the equation's products, and any backward rate follows only from detailed balance."], "run_times": ["a search for a fragment's poses with the learned potential PET-MAD (107 atoms): 959 s on 16 vCPUs (AMD EPYC).", "a search for a step's saddles with the learned potential PET-MAD (107 atoms): 2,159 s on 16 vCPUs (Intel Xeon).", "rev-vdW-DF2 search for a saddle and its ends in our DFT code, with the learned potential PET-MAD choosing the steps (107 atoms): 3,442 s on 16 vCPUs (AMD EPYC).", "rev-vdW-DF2 relaxation of a slab in our DFT code (84 atoms): 24 s on 16 vCPUs (AMD EPYC).", "rev-vdW-DF2 single point on a slab in our DFT code, with a search for lower electronic states, 3 runs (84 to 107 atoms): 24 to 476 s each on 16 vCPUs (AMD EPYC).", "r²SCAN+rVV10 single point on a slab in our DFT code, with a search for lower electronic states, 2 runs (84 to 107 atoms): 192 to 224 s each on 16 vCPUs (AMD EPYC, Intel Xeon).", "optB88-vdW single point on a slab in our DFT code, with a search for lower electronic states, 2 runs (84 to 107 atoms): 51 to 90 s each on 16 vCPUs (AMD EPYC, Intel Xeon).", "RPBE single point on a slab in our DFT code, with a search for lower electronic states, 2 runs (84 to 107 atoms): 44 to 134 s each on 16 vCPUs (AMD EPYC, Intel Xeon).", "searches for saddles and their ends with a learned potential, and not DFT (107 atoms): 20 s on one shared H100.", "rev-vdW-DF2 force constants of an adsorbate by finite differences in our DFT code, 4 runs (107 atoms): 682 to 1,619 s each on 16 vCPUs (AMD EPYC, Intel Xeon)."]}